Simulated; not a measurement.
{"formula": "Hf3Ni7As4", "space_group": "C2/m", "property": "band gap", "method": {"name": "HSE06, without phonons or spin–orbit coupling", "program": "dft", "known_error": "In our tests HSE06 closed several narrow gaps, of up to 0.3 eV, and an optical one of 0.75 eV. A zero can also be false where the real crystal has a lower symmetry."}, "values": {"band_gap_eV": 0.0}, "structure": {"cell": {"a": 14.226, "b": 3.777, "c": 8.76, "beta": 125.44}, "sites": [["Hf", "2a", 0, 0, 0], ["Hf", "4i", 0.3241, 0, 0.3315], ["Ni", "2c", 0, 0, 0.5], ["Ni", "4i", 0.162, 0, 0.4293], ["Ni", "4i", 0.3123, 0, 0.9803], ["Ni", "4i", 0.4883, 0, 0.6969], ["As", "4i", 0.1097, 0, 0.8267], ["As", "4i", 0.3408, 0, 0.7425]], "relaxed_in": "r²SCAN", "starting_structure": "a guess, made by putting other elements into another crystal's structure, and relaxing or resizing it with learned potentials"}, "ground_state": {"method": "r²SCAN", "program": "dft", "energy_above_hull_meV_per_atom": 0, "band_gap_eV": 0.0, "band_gap_with_spin_orbit_eV": 0.0, "magnetic_order": "none"}, "run_times": {"this_property": ["HSE06 single point with band energies (14 atoms, 81 k-points, bands at 14 k-points): 52 s on 16 vCPUs (AMD EPYC)."]}}